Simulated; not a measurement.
{"formula": "Pb5InBr11", "space_group": "C2/m", "property": "orbital make-up of the electronic states", "method": {"name": "r²SCAN+rVV10, with Löwdin's projections of the states", "program": "our DFT code", "known_error": "In our tests on 61 crystals, our DFT code and VASP agreed within 0.05 eV on a centre and 1 point on a share nine times in ten, but another choice of orbitals often changes a share by 10 to 60% of itself, and typically moves a centre by 0.1 eV, or by 0.3 for an early metal's d and 0.7 for a metal's p."}, "notes": ["Our DFT code projects the states on free atoms' orbitals, made orthogonal by Löwdin's method, and our own script averages over energy, so counts and shares are approximate.", "A shell's centre is the mean energy of the middle 80% of its filled states, over all its element's atoms, and its marks are the means around their 10% and 90% points. Its count includes its share of the bonds, so a formally empty shell has one too.", "Energies are from the valence-band top, and states are counted down to −17 eV. A shell may have gaps between its marks, so its centre is a mean and needn't be a level. Weight in a distant band can pull a mark far out, and the centre too.", "The shares of the highest filled and the lowest empty state are means over any states that are degenerate with them. Those within 0.3 eV can differ, since a flatter band nearby can outweigh that state.", "The rest of the states lies in shells that aren't named, such as most elements' outer s, or in no orbital, as between the atoms.", "These states are calculated without spin–orbit coupling, which would split Br 4p, In 5p and Pb 6p.", "The remaining notes are on the crystal's structure and ground state.", "Without spin–orbit coupling, the gap in r²SCAN+rVV10 of a halide of Tl or Pb is typically about 10% too narrow.", "With spin–orbit coupling a gap in r²SCAN+rVV10 is usually too narrow, so it needn't be nearer the real one than the gap without."], "caution": "The crystal's structure or ground state is in some doubt; see the notes after the results.", "structure": {"cell": {"a": 11.697, "b": 13.768, "c": 7.46, "beta": 109.94}, "sites": [["Pb", "2a", 0, 0, 0], ["Pb", "8j", 0.1874, 0.3244, 0.6973], ["In", "2b", 0, 0.5, 0], ["Br", "2d", 0, 0.5, 0.5], ["Br", "4i", 0.1763, 0, 0.3964], ["Br", "8j", 0.0816, 0.2745, 0.2786], ["Br", "8j", 0.1906, 0.124, -0.1034]], "relaxed_in": "r²SCAN+rVV10", "starting_structure": "a calculated one from the Alexandria database"}, "values": {"filled_shells": {"Pb 6s": {"electrons_per_atom": 2.0, "centre_eV": -6.57, "lower_mark_eV": -7.8, "upper_mark_eV": -0.9}, "Pb 6p": {"electrons_per_atom": 1.4, "centre_eV": null, "lower_mark_eV": null, "upper_mark_eV": -1.5}, "In 5s": {"electrons_per_atom": 2.0, "centre_eV": -2.62, "lower_mark_eV": -3.7, "upper_mark_eV": -0.7}, "In 5p": {"electrons_per_atom": 0.7, "centre_eV": null, "lower_mark_eV": null, "upper_mark_eV": -1.0}, "Br 4p": {"electrons_per_atom": 5.4, "centre_eV": -1.65, "lower_mark_eV": -3.4, "upper_mark_eV": -0.5}}, "shares_within_0.3_eV_of_the_valence_band_top_percent": {"Br 4p": 86, "Pb 6s": 11, "In 5s": 1, "Pb 6p": 1, "the rest": 1}, "shares_within_0.3_eV_of_the_conduction_band_bottom_percent": {"Pb 6p": 54, "In 5p": 27, "Br 4p": 8, "Pb 6s": 1, "the rest": 9}, "shares_of_the_highest_filled_state_percent": {"Br 4p": 88, "Pb 6s": 9, "In 5s": 2}, "shares_of_the_lowest_empty_state_percent": {"Pb 6p": 57, "In 5p": 27, "Br 4p": 4, "Pb 6s": 1, "the rest": 10}}, "ground_state": {"method": "r²SCAN+rVV10", "program": "our DFT code", "energy_above_hull_meV_per_atom": 82, "magnetic_order": "none"}, "notes_on_the_results": {"notes": ["Part of Pb 6p lies far down, among the s bands, which pull its lower mark down to −14.0 eV, and can pull its centre too, which comes out at −3.84 eV, so neither is given as a value.", "Part of In 5p lies far down, among the s bands, which pull its lower mark down to −14.1 eV, and can pull its centre too, which comes out at −3.53 eV, so neither is given as a value.", "The remaining notes are on the crystal's structure and ground state.", "The crystal's relaxation moved far from the starting structure."]}, "run_times": {"this_property": ["Our DFT code, r²SCAN+rVV10 single point with density of states (17 atoms, 36 k-points, 392-point k-mesh for the density of states): 66 s on 16 vCPUs (Intel Xeon)."]}}